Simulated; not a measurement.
{"formula": "TaFeSi", "space_group": "P-62m", "property": "orbital make-up of the electronic states", "method": {"name": "r²SCAN, with Löwdin's projections of the states", "program": "our DFT code", "known_error": "In our tests on 61 crystals, our DFT code and VASP agreed within 0.05 eV on a centre and 1 point on a share nine times in ten, but another choice of orbitals often changes a share by 10 to 60% of itself, and typically moves a centre by 0.1 eV, or by 0.3 for an early metal's d and 0.7 for a metal's p."}, "notes": ["Our DFT code projects the states on free atoms' orbitals, made orthogonal by Löwdin's method, and our own script averages over energy, so counts and shares are approximate.", "A shell's centre is the mean energy of the middle 80% of its filled states, over all its element's atoms, and its marks are the means around their 10% and 90% points. Its count includes its share of the bonds, so a formally empty shell has one too.", "Energies are from the Fermi level, and states are counted down to −12 eV, or −17 for Ta 5d and Si 3p. A shell may have gaps between its marks, so its centre is a mean and needn't be a level. Weight in a distant band can pull a mark far out, and the centre too.", "Densities of states are of both spins, and are converged to about 5%, except beside narrow peaks and in dips. Those at the Fermi level are averaged over about 0.1 eV, so beside a steep edge they take in its tail.", "The rest of the states lies in shells that aren't named, such as most elements' outer s, or in no orbital, as between the atoms. Most metals' empty p shells aren't projected on, so their neighbours' counts and shares take in part of that weight.", "These states are calculated without spin–orbit coupling, which would split Ta 5d.", "The remaining notes are on the crystal's structure and ground state.", "r²SCAN puts the magnetic metals Cr, Fe and Co too low in energy beside many of their compounds, so one that has been made can seem unstable, most of all where that element is among its competing phases.", "r²SCAN can give a metal moments that are too large, or that the real one lacks, and can choose the wrong order."], "caution": "The crystal's structure or ground state is in some doubt; see the notes after the results.", "values": {"filled_shells": {"Ta 5d": {"electrons_per_atom": 4.3, "centre_eV": -3.18, "lower_mark_eV": -7.1, "upper_mark_eV": -0.9}, "Fe 3d": {"electrons_per_atom": 6.8, "centre_eV": -2.69, "lower_mark_eV": -4.8, "upper_mark_eV": -0.9}, "Si 3p": {"electrons_per_atom": 3.1, "centre_eV": -4.39, "lower_mark_eV": -6.7, "upper_mark_eV": -1.9}}, "states_at_the_fermi_level_per_eV_per_atom": 0.42, "mean_states_per_eV_per_atom_in_ranges_from_the_fermi_level": {"−1.5 to 0 eV": 0.59, "−0.3 to 0 eV": 0.31, "0 to 0.3 eV": 0.48, "0 to 1.5 eV": 0.71}, "shares_at_the_fermi_level_percent": {"Fe 3d": 43, "Ta 5d": 41, "Si 3p": 9, "the rest": 7}, "states_at_the_fermi_level_per_eV_per_atom_of_its_element": {"Ta 5d": 0.51, "Fe 3d": 0.54, "Si 3p": 0.11}}, "structure": {"cell": {"a": 6.369, "c": 3.49}, "sites": [["Ta", "3f", 0.4108, 0, 0], ["Fe", "3g", 0.7483, 0, 0.5], ["Si", "1a", 0, 0, 0], ["Si", "2d", "1/3", "2/3", 0.5]], "relaxed_in": "r²SCAN", "starting_structure": "a calculated one from the Open Quantum Materials Database"}, "ground_state": {"method": "r²SCAN", "program": "our DFT code", "energy_above_hull_meV_per_atom": 8, "magnetic_order": "antiferromagnetic"}, "notes_on_the_results": {"notes": ["Within 1.5 eV of the Fermi level the density of states, per eV and atom and averaged over about 0.1 eV, is highest (1.04) at +1.15 eV. Within 1.5 eV of the Fermi level it is lowest (0.27) at −0.20 eV.", "The remaining notes are on the crystal's structure and ground state.", "The crystal lies 8 meV per atom above another structure of this formula, one from the Materials Project in space group Pnma.", "A non-collinear magnetic order, of which none was calculated, is likely to be lower.", "In its magnetic order, a distortion shifts atoms by up to 0.02 Å, which is averaged out in the structure that is given."]}, "run_times": {"this_property": ["Our DFT code, r²SCAN single point with density of states (18 atoms, 240 k-points, 1,254-point k-mesh for the density of states, spin-polarised): 4.9 min on 16 vCPUs (AMD EPYC)."]}}